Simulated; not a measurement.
{"series": "2 F, at the vacancy that O160 leaves in a stack of amorphous HfO₂ on monolayer MoS₂, and in stacks of the same bonding, by the sheet's metal", "what_changes": "the sheet's metal", "about": "These values are gathered from the members' own records, and the series may have further members that aren't given here. A pair of members is compared in the methods that have both. The methods disagree on it if two put it in opposite orders, each by more than any stated margin, and it's otherwise too close to tell if one is within that margin. Signs are counted likewise. A percentage is null where the mean size is within the margin. Agreement between methods doesn't show that they're right.", "quantities": [{"quantity": "the binding energy against the free atoms or radicals, in eV, with the Fermi level at mid-gap in the material that each member names", "methods_and_checks": [{"for": ["Mo: a vacancy of O, with monolayer MoS₂"], "about": "Plane-wave PAW DFT, with waves that fade out about a cutoff of 510 eV and end at 561, the one k-point (¼, ¼, ¼) and 0.01 eV of Gaussian smearing. The meta-GGA r²SCAN and the screened hybrid HSE06 each relaxed all the atoms, at a fixed lattice. In this stack r²SCAN has rVV10 and HSE06 has D3(BJ), and the others have no dispersion. In the model that corrects for periodic images, the sheet has its bulk crystal's permittivities over one layer's spacing, and a further 0.6 Å of vacuum, with smoothed edges, parts it from the insulator on each side. That width was fitted to the far atoms' potentials in 58 charged states of such stacks with glasses, and in five with h-BN. The learned potential PET-MAD proposed the forms. Each defect is in its lowest held charge, and a group such as OH is whole unless a note says otherwise. A layer's band edges are calculated apart, in the same functional on a k-mesh, and lined up by the potential at its inner atoms. They are the bulk material's, and lack a thin layer's confinement, though a monolayer's are those of the lone sheet. A crystal's have r²SCAN's shift from spin–orbit coupling, which nothing else has, and a glass's lie in the tails of its bands. Against 10 measured activation energies of H₂'s reaction with dangling bonds and of the H's loss, with zero-point terms, HSE06 was 0.35 eV off on average (16% of their size). That missed our marks, but beat predicting no change between like cases. The others' mean misses were: HISS 0.36 eV (17%), r²SCAN 0.39 eV (18%). At the Si and Ge of a channel, its barriers counted from H₂ in the gas were on average 0.33 eV too low (21%), and its energies to free an H atom 0.48 eV too high (18%). Some of the measured barriers count from H₂ dissolved in the oxide, which could move that first error by 0.1 eV (6%) either way. Those are all in Si, SiGe, SiC or SiO₂, and no other material's, passivant's or step's energy was checked. r²SCAN's anharmonic X–H stretches were on average 2.6% from 12 measured ones, some of them on free surfaces. That failed our check, as it did no better between like cases than predicting no change. Against 10 measured levels of dangling bonds at Si and SiC under SiO₂, HSE06 was 0.58 eV off on average (28% of the gap). That failed our check, as it did no better between like cases than predicting no change. On Si its +1/0 levels were on average 0.31 eV too low (28%), and its 0/−1 levels 0.13 eV too high (12%). On SiC those of a C adatom over a second-layer C, which may not be the measured centre, were 2.01 eV too high (62%). Against 46 measured levels of main-group defects in bulk crystals, placed in the middle of such stacks' channels, HSE06 gave a value for 43, and was 0.13 eV off on average (7% of the gap). That missed our marks, but beat predicting no change between like cases. Against 24 measured levels of transition metals placed likewise, HSE06 was 0.18 eV off on average (13% of the gap). That passed our check. Against 9 measured levels in insulators, which are less surely assigned, HSE06 gave a value for 7, and was 0.54 eV off on average (8% of the insulator's calculated gap), mostly too low. That missed our marks, but beat predicting no change between like cases. Against 36 measured valence offsets at insulators, HSE06 was 0.73 eV off on average (36% of their size), mostly too low. That missed our marks, but beat predicting no change between like cases. HSE06's isotropic hyperfine couplings were a median of 22% from 9 measured ones. That missed our marks, but beat predicting no change between like cases."}, {"for": ["W: a vacancy of O, with monolayer WS₂"], "about": "Plane-wave PAW DFT, with waves that fade out about a cutoff of 510 eV and end at 561, the one k-point (¼, ¼, ¼) and 0.01 eV of Gaussian smearing. The meta-GGA r²SCAN and the screened hybrid HSE06 each relaxed all the atoms, at a fixed lattice. In this stack r²SCAN has rVV10 and HSE06 has D3(BJ), and the others have no dispersion. In the model that corrects for periodic images, the sheet has its bulk crystal's permittivities over one layer's spacing, and a further 0.6 Å of vacuum, with smoothed edges, parts it from the insulator on each side. That width was fitted to the far atoms' potentials in 58 charged states of such stacks with glasses, and in five with h-BN. The learned potential PET-MAD proposed the forms. Each defect is in its lowest held charge, and a group such as OH is whole unless a note says otherwise. A layer's band edges are calculated apart, in the same functional on a k-mesh, and lined up by the potential at its inner atoms. They are the bulk material's, and lack a thin layer's confinement, though a monolayer's are those of the lone sheet. A crystal's have r²SCAN's shift from spin–orbit coupling, which nothing else has, and a glass's lie in the tails of its bands. Against 10 measured activation energies of H₂'s reaction with dangling bonds and of the H's loss, with zero-point terms, HSE06 was 0.35 eV off on average (16% of their size). That missed our marks, but beat predicting no change between like cases. The others' mean misses were: HISS 0.36 eV (17%), r²SCAN 0.39 eV (18%). At the Si and Ge of a channel, its barriers counted from H₂ in the gas were on average 0.33 eV too low (21%), and its energies to free an H atom 0.48 eV too high (18%). Some of the measured barriers count from H₂ dissolved in the oxide, which could move that first error by 0.1 eV (6%) either way. Those are all in Si, SiGe, SiC or SiO₂, and no other material's, passivant's or step's energy was checked. r²SCAN's anharmonic X–H stretches were on average 2.6% from 12 measured ones, some of them on free surfaces. That failed our check, as it did no better between like cases than predicting no change. Against 10 measured levels of dangling bonds at Si and SiC under SiO₂, HSE06 was 0.58 eV off on average (28% of the gap). That failed our check, as it did no better between like cases than predicting no change. On Si its +1/0 levels were on average 0.31 eV too low (28%), and its 0/−1 levels 0.13 eV too high (12%). On SiC those of a C adatom over a second-layer C, which may not be the measured centre, were 2.01 eV too high (62%). Against 46 measured levels of main-group defects in bulk crystals, placed in the middle of such stacks' channels, HSE06 gave a value for 43, and was 0.13 eV off on average (7% of the gap). That missed our marks, but beat predicting no change between like cases. Against 24 measured levels of transition metals placed likewise, HSE06 was 0.18 eV off on average (13% of the gap). That passed our check. Against 9 measured levels in insulators, which are less surely assigned, HSE06 gave a value for 7, and was 0.54 eV off on average (8% of the insulator's calculated gap), mostly too low. That missed our marks, but beat predicting no change between like cases. Against 36 measured valence offsets at insulators, HSE06 was 0.73 eV off on average (36% of their size), mostly too low. That missed our marks, but beat predicting no change between like cases. HSE06's isotropic hyperfine couplings were a median of 22% from 9 measured ones. That missed our marks, but beat predicting no change between like cases."}], "members": [{"member": "Mo: a vacancy of O, with monolayer MoS₂", "note": "At mid-gap HSE06 has the charge +2 when bare, and 0 with the passivant. Bare: In HSE06's charge +2 every held start rebonded, so that the defect left the site at which it was made, or spread into the glass. A level to a charge that stayed includes that rearrangement, which needn't be undone when the carrier returns. Bare: In HSE06's charge 0 a neighbouring S has moved into the vacant site and left its own, which makes another defect. So a level between such a charge and another joins two different defects. Bare: In HSE06's charge 0 the whole sheet has slid along the film, as only so small a cell allows. That is in its energy.", "HSE06": 7.71, "HISS": 7.45, "r²SCAN": 8.62}, {"member": "W: a vacancy of O, with monolayer WS₂", "note": "At mid-gap HSE06 has the charge +2 when bare, and 0 with the passivant. Bare: In HSE06's charge +2 every held start rebonded, so that the defect left the site at which it was made, or spread into the glass. A level to a charge that stayed includes that rearrangement, which needn't be undone when the carrier returns.", "HSE06": 8.55, "HISS": 8.39, "r²SCAN": 9.35}], "agreement": {"margin": 0.05, "all methods": {"on_each_member's_sign": {"agree": 2, "disagree": 0}, "on_each_pair's_order": {"agree": 1, "disagree": 0}}, "HISS against HSE06": {"on_each_member's_sign": {"agree": 2, "disagree": 0}, "on_each_pair's_order": {"agree": 1, "disagree": 0}, "mean_difference": -0.21, "mean_absolute_difference_as_percent_of_the_mean_size": 2.6, "mean_absolute_difference_in_changes_between_members_as_percent_of_their_mean_size": 11.9}, "r²SCAN against HSE06": {"on_each_member's_sign": {"agree": 2, "disagree": 0}, "on_each_pair's_order": {"agree": 1, "disagree": 0}, "mean_difference": 0.855, "mean_absolute_difference_as_percent_of_the_mean_size": 10.5, "mean_absolute_difference_in_changes_between_members_as_percent_of_their_mean_size": 13.1}}}, {"quantity": "the energy that passivation takes up, in eV, with atoms exchanged with their elements and the Fermi level at mid-gap in the material that each member names", "methods_and_checks": [{"for": ["Mo: a vacancy of O, with monolayer MoS₂"], "about": "Plane-wave PAW DFT, with waves that fade out about a cutoff of 510 eV and end at 561, the one k-point (¼, ¼, ¼) and 0.01 eV of Gaussian smearing. The meta-GGA r²SCAN and the screened hybrid HSE06 each relaxed all the atoms, at a fixed lattice. In this stack r²SCAN has rVV10 and HSE06 has D3(BJ), and the others have no dispersion. In the model that corrects for periodic images, the sheet has its bulk crystal's permittivities over one layer's spacing, and a further 0.6 Å of vacuum, with smoothed edges, parts it from the insulator on each side. That width was fitted to the far atoms' potentials in 58 charged states of such stacks with glasses, and in five with h-BN. The learned potential PET-MAD proposed the forms. Each defect is in its lowest held charge, and a group such as OH is whole unless a note says otherwise. A layer's band edges are calculated apart, in the same functional on a k-mesh, and lined up by the potential at its inner atoms. They are the bulk material's, and lack a thin layer's confinement, though a monolayer's are those of the lone sheet. A crystal's have r²SCAN's shift from spin–orbit coupling, which nothing else has, and a glass's lie in the tails of its bands. Against 10 measured activation energies of H₂'s reaction with dangling bonds and of the H's loss, with zero-point terms, HSE06 was 0.35 eV off on average (16% of their size). That missed our marks, but beat predicting no change between like cases. The others' mean misses were: HISS 0.36 eV (17%), r²SCAN 0.39 eV (18%). At the Si and Ge of a channel, its barriers counted from H₂ in the gas were on average 0.33 eV too low (21%), and its energies to free an H atom 0.48 eV too high (18%). Some of the measured barriers count from H₂ dissolved in the oxide, which could move that first error by 0.1 eV (6%) either way. Those are all in Si, SiGe, SiC or SiO₂, and no other material's, passivant's or step's energy was checked. r²SCAN's anharmonic X–H stretches were on average 2.6% from 12 measured ones, some of them on free surfaces. That failed our check, as it did no better between like cases than predicting no change. Against 10 measured levels of dangling bonds at Si and SiC under SiO₂, HSE06 was 0.58 eV off on average (28% of the gap). That failed our check, as it did no better between like cases than predicting no change. On Si its +1/0 levels were on average 0.31 eV too low (28%), and its 0/−1 levels 0.13 eV too high (12%). On SiC those of a C adatom over a second-layer C, which may not be the measured centre, were 2.01 eV too high (62%). Against 46 measured levels of main-group defects in bulk crystals, placed in the middle of such stacks' channels, HSE06 gave a value for 43, and was 0.13 eV off on average (7% of the gap). That missed our marks, but beat predicting no change between like cases. Against 24 measured levels of transition metals placed likewise, HSE06 was 0.18 eV off on average (13% of the gap). That passed our check. Against 9 measured levels in insulators, which are less surely assigned, HSE06 gave a value for 7, and was 0.54 eV off on average (8% of the insulator's calculated gap), mostly too low. That missed our marks, but beat predicting no change between like cases. Against 36 measured valence offsets at insulators, HSE06 was 0.73 eV off on average (36% of their size), mostly too low. That missed our marks, but beat predicting no change between like cases. HSE06's isotropic hyperfine couplings were a median of 22% from 9 measured ones. That missed our marks, but beat predicting no change between like cases."}, {"for": ["W: a vacancy of O, with monolayer WS₂"], "about": "Plane-wave PAW DFT, with waves that fade out about a cutoff of 510 eV and end at 561, the one k-point (¼, ¼, ¼) and 0.01 eV of Gaussian smearing. The meta-GGA r²SCAN and the screened hybrid HSE06 each relaxed all the atoms, at a fixed lattice. In this stack r²SCAN has rVV10 and HSE06 has D3(BJ), and the others have no dispersion. In the model that corrects for periodic images, the sheet has its bulk crystal's permittivities over one layer's spacing, and a further 0.6 Å of vacuum, with smoothed edges, parts it from the insulator on each side. That width was fitted to the far atoms' potentials in 58 charged states of such stacks with glasses, and in five with h-BN. The learned potential PET-MAD proposed the forms. Each defect is in its lowest held charge, and a group such as OH is whole unless a note says otherwise. A layer's band edges are calculated apart, in the same functional on a k-mesh, and lined up by the potential at its inner atoms. They are the bulk material's, and lack a thin layer's confinement, though a monolayer's are those of the lone sheet. A crystal's have r²SCAN's shift from spin–orbit coupling, which nothing else has, and a glass's lie in the tails of its bands. Against 10 measured activation energies of H₂'s reaction with dangling bonds and of the H's loss, with zero-point terms, HSE06 was 0.35 eV off on average (16% of their size). That missed our marks, but beat predicting no change between like cases. The others' mean misses were: HISS 0.36 eV (17%), r²SCAN 0.39 eV (18%). At the Si and Ge of a channel, its barriers counted from H₂ in the gas were on average 0.33 eV too low (21%), and its energies to free an H atom 0.48 eV too high (18%). Some of the measured barriers count from H₂ dissolved in the oxide, which could move that first error by 0.1 eV (6%) either way. Those are all in Si, SiGe, SiC or SiO₂, and no other material's, passivant's or step's energy was checked. r²SCAN's anharmonic X–H stretches were on average 2.6% from 12 measured ones, some of them on free surfaces. That failed our check, as it did no better between like cases than predicting no change. Against 10 measured levels of dangling bonds at Si and SiC under SiO₂, HSE06 was 0.58 eV off on average (28% of the gap). That failed our check, as it did no better between like cases than predicting no change. On Si its +1/0 levels were on average 0.31 eV too low (28%), and its 0/−1 levels 0.13 eV too high (12%). On SiC those of a C adatom over a second-layer C, which may not be the measured centre, were 2.01 eV too high (62%). Against 46 measured levels of main-group defects in bulk crystals, placed in the middle of such stacks' channels, HSE06 gave a value for 43, and was 0.13 eV off on average (7% of the gap). That missed our marks, but beat predicting no change between like cases. Against 24 measured levels of transition metals placed likewise, HSE06 was 0.18 eV off on average (13% of the gap). That passed our check. Against 9 measured levels in insulators, which are less surely assigned, HSE06 gave a value for 7, and was 0.54 eV off on average (8% of the insulator's calculated gap), mostly too low. That missed our marks, but beat predicting no change between like cases. Against 36 measured valence offsets at insulators, HSE06 was 0.73 eV off on average (36% of their size), mostly too low. That missed our marks, but beat predicting no change between like cases. HSE06's isotropic hyperfine couplings were a median of 22% from 9 measured ones. That missed our marks, but beat predicting no change between like cases."}], "members": [{"member": "Mo: a vacancy of O, with monolayer MoS₂", "note": "At mid-gap HSE06 has the charge +2 when bare, and 0 with the passivant. Bare: In HSE06's charge +2 every held start rebonded, so that the defect left the site at which it was made, or spread into the glass. A level to a charge that stayed includes that rearrangement, which needn't be undone when the carrier returns. Bare: In HSE06's charge 0 a neighbouring S has moved into the vacant site and left its own, which makes another defect. So a level between such a charge and another joins two different defects. Bare: In HSE06's charge 0 the whole sheet has slid along the film, as only so small a cell allows. That is in its energy.", "HSE06": -6.15, "HISS": -6.16, "r²SCAN": -6.89}, {"member": "W: a vacancy of O, with monolayer WS₂", "note": "At mid-gap HSE06 has the charge +2 when bare, and 0 with the passivant. Bare: In HSE06's charge +2 every held start rebonded, so that the defect left the site at which it was made, or spread into the glass. A level to a charge that stayed includes that rearrangement, which needn't be undone when the carrier returns.", "HSE06": -6.99, "HISS": -7.1, "r²SCAN": -7.63}], "agreement": {"margin": 0.05, "all methods": {"on_each_member's_sign": {"agree": 2, "disagree": 0}, "on_each_pair's_order": {"agree": 1, "disagree": 0}}, "HISS against HSE06": {"on_each_member's_sign": {"agree": 2, "disagree": 0}, "on_each_pair's_order": {"agree": 1, "disagree": 0}, "mean_difference": -0.06, "mean_absolute_difference_as_percent_of_the_mean_size": 0.9, "mean_absolute_difference_in_changes_between_members_as_percent_of_their_mean_size": 11.9}, "r²SCAN against HSE06": {"on_each_member's_sign": {"agree": 2, "disagree": 0}, "on_each_pair's_order": {"agree": 1, "disagree": 0}, "mean_difference": -0.69, "mean_absolute_difference_as_percent_of_the_mean_size": 10.5, "mean_absolute_difference_in_changes_between_members_as_percent_of_their_mean_size": 11.9}}}]}